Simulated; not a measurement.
{"material": "amorphous Si₈₈H₁₂ at 2.099 g/cm³", "nominal_atomic_percent": {"H": 12.0, "Si": 88.0}, "how_its_cells_were_made": "Learned potentials (NEPs) cooled 6 melts of about 109 atoms (starting temperature 2000 to 2400 K) at 4.9 to 83 K/ps, at the stated density. Of several coolings of each, the amorphous one of lowest energy was annealed by the learned potential PET-MAD. The amorphous ones were 6 from NEP89. VASP, in r²SCAN+rVV10 without spin, then relaxed each glass's atoms at 0 K. Springs hindered gas molecules from forming while it was hot. The density is an input. So fast a quench leaves far more dangling bonds than a real film has, and the composition may really crystallise or unmix.", "cell": "Number 4 of 6. One cell's values scatter about the glass's.", "atoms_in_the_cell": {"H": 12, "Si": 94}, "structure": {"method": "A learned potential's quench, last relaxed in r²SCAN+rVV10 by our DFT code.", "cubic_cell_side_angstrom": 12.802, "positions_angstrom": {"H": [[8.79, 6.74, 11.72], [4.57, 7.34, 7.77], [3.9, 4.98, 4.06], [7.65, 5.57, 6.09], [9.97, 6.51, 2.5], [5.49, 4.44, 5.66], [3.12, 6.33, 9.91], [9.13, 8.18, 1.26], [7.16, 7.36, 12.63], [8.96, 7.74, 9.29], [3.48, 4.25, 9.65], [5.54, 7.87, 3.75]], "Si": [[12.15, 6.6, 4.96], [0.24, 0.35, 2.46], [5.04, 3.02, 5.74], [3.07, 2.61, 6.9], [10.33, 0.31, 5.94], [2.04, 7.1, 10.59], [0.74, 2.02, 11.94], [1.01, 0.19, 8.1], [7.27, 8.9, 6.91], [10.18, 10.28, 10.86], [6.28, 2.84, 1.9], [3.11, 0.25, 7.17], [1.57, 6.0, 12.6], [8.07, 11.03, 10.26], [0.31, 6.93, 1.52], [5.23, 2.66, 11.2], [6.81, 9.66, 2.2], [3.02, 12.49, 12.19], [10.7, 4.92, 5.6], [10.63, 10.71, 0.28], [12.16, 3.9, 7.15], [6.36, 12.4, 7.25], [6.32, 8.53, 0.19], [12.7, 0.59, 6.03], [9.11, 7.73, 7.8], [11.14, 12.7, 1.22], [1.0, 9.13, 2.04], [9.12, 9.62, 1.64], [4.94, 12.57, 3.8], [11.34, 1.34, 12.24], [3.03, 9.08, 11.14], [3.05, 2.73, 2.15], [12.7, 9.71, 0.02], [9.96, 3.16, 4.25], [10.14, 11.33, 7.43], [11.99, 2.43, 3.1], [4.62, 3.91, 0.55], [8.89, 5.55, 6.94], [1.57, 1.83, 9.73], [0.65, 11.05, 9.27], [0.91, 5.79, 3.45], [8.35, 0.61, 10.32], [9.02, 12.23, 4.16], [11.54, 3.86, 1.35], [3.72, 9.56, 5.84], [4.85, 2.08, 3.57], [1.48, 6.39, 6.03], [0.43, 9.74, 4.26], [6.21, 10.28, 11.39], [0.1, 7.32, 9.4], [10.64, 1.05, 10.04], [4.61, 9.98, 9.64], [3.59, 5.95, 1.0], [8.86, 3.58, 8.23], [0.96, 2.71, 5.81], [10.91, 6.14, 1.4], [6.76, 11.79, 5.0], [10.94, 4.47, 11.1], [5.2, 11.94, 12.75], [1.5, 10.81, 11.46], [11.27, 11.73, 9.42], [9.54, 9.92, 3.87], [4.52, 12.22, 8.8], [1.93, 1.07, 0.94], [2.33, 3.83, 8.78], [3.7, 1.04, 10.38], [7.36, 9.53, 4.6], [5.05, 8.75, 7.65], [4.1, 8.2, 3.94], [4.96, 11.09, 2.04], [7.03, 2.43, 9.35], [0.15, 4.18, 12.32], [0.76, 5.48, 8.07], [8.69, 2.94, 2.2], [11.54, 8.3, 11.14], [1.6, 8.71, 6.07], [3.22, 11.83, 5.19], [0.94, 12.0, 4.43], [10.96, 3.2, 9.09], [6.07, 1.31, 0.1], [3.2, 6.13, 3.42], [7.94, 10.91, 7.95], [11.26, 8.77, 4.86], [8.32, 1.07, 12.62], [9.12, 0.62, 2.07], [10.24, 6.53, 11.96], [1.18, 3.51, 3.58], [10.91, 9.16, 7.1], [9.72, 3.05, 12.71], [8.92, 2.18, 6.26], [3.36, 9.35, 2.05], [0.3, 9.13, 7.97], [4.08, 8.12, 0.22], [6.67, 1.85, 7.02]]}}, "density": {"method": "It's an input.", "g_per_cm3": 2.1}, "pressure": {"method": "The static pressure at that density, in r²SCAN+rVV10 by our DFT code.", "known_error": "It was within 1.5 GPa of VASP's in 19 films. It depends on the quench, and isn't a prediction of a deposited film's stress.", "gpa": 0.9}, "thermal_conductivity": {"method": "Calculated by the harmonic theory of Allen and Feldman, in r²SCAN+rVV10 without spin, by our plane-wave PAW DFT code. That relaxed the cell's atoms again at its volume, to 0.003 eV/Å, and found its force constants by perturbation theory, at 500 eV and the k-point (¼, ¼, ¼). They were interpolated to 4×4×4 wavevectors. The long-ranged forces of the Born charges are left out in this cell, where the filled and empty levels at that k-point, which may be a defect's, lie within 0.5 eV, and the levels there are smeared by 0.05 eV. A mode's diffusivity sums its couplings to the others by the heat flux, and we gave that sum's delta function a Gaussian's standard deviation of 1.1 meV, which is four spacings of the lower half of the modes. The modes have Bose–Einstein statistics, and the structure is frozen at every temperature. Anharmonicity, the long free paths of sound waves, any electrons' heat and a film's interfaces are left out.", "known_error": "It failed its check, and can read far too low. For 17 films of silicon nitride, silicon and carbon at room temperature, it gave a median 0.7 of the measured value, and 0.4 to 1.0 for eight in ten. It told them apart no better than one constant does. Hydrogenated silicon came out at a third of the measured value, and a bulk diamond-like carbon at under a tenth. Three carbon films read 0.8 to 1.5 at room temperature, and 0.4 to 0.9 at 100 K.", "cautions": ["Some of these results are doubtful; see the notes after them."], "at_300_k_w_per_m_k": 0.597, "along_x_y_and_z_at_300_k_w_per_m_k": [0.55, 0.547, 0.696], "by_temperature_w_per_m_k": {"100 K": 0.37, "150 K": 0.477, "200 K": 0.538, "250 K": 0.574, "300 K": 0.597, "400 K": 0.623, "500 K": 0.636, "600 K": 0.643}, "notes_on_the_results": {"cautions": ["In this cell, halving or doubling the Gaussian changes the value at 100 K by 13%."]}}, "run_times": ["r²SCAN+rVV10 relaxation, perturbation theory and Allen–Feldman sums in our DFT code (106 atoms): 1,452 s on 16 vCPUs (AMD EPYC)."]}